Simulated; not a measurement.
{"step": "CH3NH* → CH3* + NH*", "face": "W(110)", "about": "Part of a network of reactions for the thermal atomic layer deposition of W on itself. The slab was cut from the crystal at rev-vdW-DF2's lattice (a = 3.172 Å), and is 6.7 Å thick, with its lowest 50% of atoms held. In rev-vdW-DF2's tests of this slab with Cl, CO and an adatom, a finer k-mesh than the energies' moved an energy of adsorption by up to 0.04 eV (2.1%), a wider cell (where the site was the same) by 0.010 eV (0.5%), and more held layers by 0.02 eV (0.8%), where the percentages are of those energies' mean size.", "method": "Plane-wave PAW DFT in our DFT code. rev-vdW-DF2 made the structures and vibrations, from starts that learned potentials proposed, and r²SCAN+rVV10, optB88-vdW and RPBE are single points on those structures. optB88-vdW is close kin to rev-vdW-DF2, so their agreement shows little, and RPBE has no dispersion, so it binds large fragments too weakly. A star marks what is adsorbed. Each fragment is alone in its cell on a clean face, where a film that grows is crowded and rough. Energies are electronic, with no zero-point energy unless they say so. The slab is W64, with its lowest 32 atoms held, in a cell of 1.14 nm² by 22.5 Å, with a dipole correction. Its k-mesh is 3×3 for structures and 3×3 for energies, which are extrapolated from a Gaussian smearing of 0.2 eV. Each energy had a search for lower electronic states. rev-vdW-DF2's also tested for a magnet, and the other methods have spin only where it found one. Wavenumbers are with the slab held still, so by the reduced mass the stretch of a bond to one of its atoms is too low, by up to about half where that atom is much the lighter. Reactants and products are each at their lowest found, and apart, from runs that aren't among those timed here. Atoms count as bonded within 1.22 times the sum of their covalent radii plus 0.1 Å, and hollows of different stacking aren't told apart.", "search": "The learned potential PET-MAD began 18 scans and 40 guesses with the bonds half made, and refined the lowest, which it also tried at 24 other places. Another learned potential climbed from 32 copies of the lowest tops. DFT tried 2 of the lowest paths, and a lower one may exist. Moves between sites and conformers are taken to be faster than the step. One calculator jumped between all these structures, which is the likely cause of any warning on its trajectory's energy.", "known_errors": ["Against 15 barriers of small molecules on Ru, Rh, Ir and NiAl, derived from measurements (three are those of functionals that match molecular beams, one of them RPBE), the mean absolute error was 0.41 eV (46% of the mean size) in rev-vdW-DF2, 0.50 (55%) in r²SCAN+rVV10, 0.35 (39%) in optB88-vdW and 0.16 (18%) in RPBE. On average rev-vdW-DF2 put the 7 from the gas 0.56 eV (77%) too low, the 5 splittings on the surface 0.29 eV (31%) too low and the 3 recombinations 0.28 eV (22%) too high. In rev-vdW-DF2, 29 differences between them of over 0.2 eV (0.87 on average) were 58% off, and 86% had the right sign. So rev-vdW-DF2 missed our pass mark (0.2 eV and 25%, with differences under 50% off and 85% right in sign). RPBE met it. Trends between faces are barely tested. No measured case had a halogen, a precursor or a large ligand, or was on Mo or a silicide.", "A random 162 steps were searched again on PET-MAD alone, about three times as hard and from another seed. In rev-vdW-DF2 its top was over 0.1 eV lower (about 14% of a typical barrier) in 24, and that much higher in 11. Only 10 of the lower ones were converged saddles that lead to the products, and those were at most 0.5 eV lower.", "As a test of the program alone, VASP made r²SCAN+rVV10 single points on the same structures for 1099 steps of smaller fragments without spin. Its barriers differed from our DFT code's by a mean 0.004 eV (0.6% of their mean size), and by at most 0.03."], "outcome": "The top is a saddle that was converged on DFT's forces, with a negative curvature along its mode. DFT relaxations from its two sides gave the structures before and after it. Those could stop at 0.05 eV/Å, so either may be a shelf and no true minimum.", "top_above_the_reactants_eV": {"rev-vdW-DF2": 1.27, "r²SCAN+rVV10": 1.25, "optB88-vdW": 1.31, "RPBE": 1.36, "range": "0.11 eV, 8% of their mean size (0.06 eV without RPBE)"}, "reaction_energy_eV": {"rev-vdW-DF2": -1.4, "r²SCAN+rVV10": -1.68, "optB88-vdW": -1.29, "RPBE": -1.21, "range": "0.47 eV, 34% of their mean size (0.39 eV without RPBE)", "signs": "agree"}, "rates": {"about": "By transition-state theory, at kT/h over the highest in free energy of the top and the two sides, with no tunnelling, diffusion or count of equivalent paths. Where two fragments meet, a constant is per site, and is to be multiplied by both coverages. The adsorbate's atoms vibrate harmonically on a rigid slab, with imaginary modes and those under 50 cm⁻¹ raised to that, which understates the entropy of what is loosely bound.", "°C": [200, 300, 400], "forward": {"rev-vdW-DF2_zero_point_change_to_the_top_eV": -0.13, "rev-vdW-DF2_prefactor_over_the_top_at_300_°C_per_s": "9.9e+12", "log10_rate_constant_per_s": {"rev-vdW-DF2": [0.8, 3.0, 4.6], "r²SCAN+rVV10": [1.0, 3.2, 4.7], "optB88-vdW": [0.4, 2.7, 4.3], "RPBE": [-0.2, 2.2, 3.9], "range": [1.2, 1.0, 0.8], "range_without_RPBE": [0.6, 0.5, 0.4]}}, "backward": {"rev-vdW-DF2_zero_point_change_to_the_top_eV": 0.03, "rev-vdW-DF2_prefactor_over_the_top_at_300_°C_per_s": "2.9e+13", "log10_rate_constant_per_s": {"rev-vdW-DF2": [-15.3, -10.3, -6.7], "r²SCAN+rVV10": [-18.2, -12.6, -8.7], "optB88-vdW": [-14.6, -9.6, -6.2], "RPBE": [-14.3, -9.4, -6.0], "range": [3.9, 3.2, 2.7], "range_without_RPBE": [3.6, 3.0, 2.5]}}}, "in_rev-vdW-DF2": {"apart": {"CH3NH*": "N to 2 W", "CH3*": "C to 3 W", "NH*": "N to 3 W"}, "along_the_path": {"before": {"eV_against_the_top_on_the_structures_mesh": -1.27, "parting_C1–N5_Å": 1.48, "bonded": "N to 2 W"}, "top": {"eV_against_the_top_on_the_structures_mesh": 0.0, "parting_C1–N5_Å": 1.93, "bonded": "C to 1 W; N to 3 W"}, "after": {"eV_against_the_top_on_the_structures_mesh": -2.36, "parting_C1–N5_Å": 3.03, "bonded": "C to 2 W; H to 1 W; N to 3 W"}}, "at_the_top": {"bonds_to_the_slab_Å": {"C1–W(s)": [2.5], "N5–W(s)": [2.17, 2.17, 2.23]}, "own_bonds_Å": {"C1–H2": 1.11, "C1–H3": 1.09, "C1–H4": 1.09, "N5–H6": 1.02}, "bader_charge_e": -0.75, "bader_charges_e": {"C1": -0.1, "H2": 0.04, "H3": 0.05, "H4": 0.05, "N5": -1.19, "H6": 0.41}, "work_function_eV": {"clean": 5.02, "with_it": 4.42}, "d_band_centre_of_the_bonded_atoms_when_clean_eV": 0.0, "largest_move_of_a_slab_atom_Å": 0.1, "wavenumbers_cm-1": "668i 124 192 203 220 342 428 509 713 806 998 1130 1326 1380 2793 3031 3124 3405", "structure_Å": "C1 0.00 0.00 2.57; H2 -0.86 0.62 2.22; H3 -0.36 -0.89 3.09; H4 0.72 0.62 3.10; N5 1.26 -0.89 1.41; H6 1.71 -1.21 2.27; W(s) -0.21 0.15 0.08; W(s) 0.77 -2.50 0.04; W(s) 2.61 0.11 0.04"}}, "run_times": ["a search for a fragment's poses with the learned potential PET-MAD (70 atoms): 90 s on 16 vCPUs (AMD EPYC).", "a search for a step's saddles with the learned potential PET-MAD (70 atoms): 1,095 s on 16 vCPUs (Intel Xeon).", "rev-vdW-DF2 search for a saddle and its ends in our DFT code, with the learned potential PET-MAD choosing the steps (70 atoms): 3,925 s on 16 vCPUs (Intel Xeon).", "rev-vdW-DF2 relaxation of a slab in our DFT code (64 atoms): 78 s on 16 vCPUs (Intel Xeon).", "rev-vdW-DF2 single point on a slab in our DFT code, with a search for lower electronic states, 3 runs (64 to 70 atoms): 35 to 369 s each on 16 vCPUs (AMD EPYC).", "r²SCAN+rVV10 single point on a slab in our DFT code, with a search for lower electronic states, 2 runs (64 to 70 atoms): 137 to 196 s each on 16 vCPUs (AMD EPYC, Intel Xeon).", "optB88-vdW single point on a slab in our DFT code, with a search for lower electronic states, 2 runs (64 to 70 atoms): 60 to 75 s each on 16 vCPUs (AMD EPYC).", "RPBE single point on a slab in our DFT code, with a search for lower electronic states, 2 runs (64 to 70 atoms): 36 to 62 s each on 16 vCPUs (AMD EPYC).", "searches for saddles and their ends with a learned potential, and not DFT (70 atoms): 25 s on one shared H100.", "rev-vdW-DF2 force constants of an adsorbate by finite differences in our DFT code (70 atoms): 1,815 s on 16 vCPUs (Intel Xeon)."]}